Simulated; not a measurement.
{"formula": "BaCrS2", "space_group": "P4/nmm", "property": "phonon spectrum", "method": {"name": "harmonic phonons by finite displacements in r²SCAN", "program": "The DFT code for the forces and phonopy 4.13 for the interpolation, with our own scripts for the force constants and sums", "known_error": "In our tests on crystals that r²SCAN makes magnetic metals, the highest optical frequency at Γ, without any longitudinal shift, was typically 4% from the measured one and at worst 19% (12 crystals), but it gave a stable ferromagnet (hcp Co) a large imaginary mode in two programs."}, "notes": ["The force constants are from frozen waves at 6 distinct wavevectors, on a superlattice that is at least 9 Å across.", "The electrons are smeared by 0.15 eV, which weakens any anomaly that comes from the Fermi surface.", "The sums over the modes are given whether or not the crystal survives to each temperature, and leave out anharmonicity, thermal expansion, the electrons' part and the spins' part.", "The k-points can move a metal's low modes far: in our tests a denser mesh raised one by half in one metal, and made a large imaginary one real in another.", "An instability that the Fermi surface causes between the calculated wavevectors could be missed, as could a weak one to a uniform strain.", "The Debye temperature is that of a Debye spectrum with the same mean frequency, and can lie far from the usual one, which rests on the sound waves.", "Wavevectors q are in the reciprocal axes of the conventional cell.", "The remaining notes are on the crystal's structure and ground state.", "r²SCAN can give a metal moments that are too large, or that the real one lacks, and can choose the wrong order.", "r²SCAN puts the magnetic metals Cr, Fe and Co too low in energy beside many of their compounds, so this crystal's energy above the hull may be too high."], "caution": "Some of these results are doubtful; see the notes after them.", "structure": {"origin_choice": 2, "cell": {"a": 4.615, "c": 9.147}, "sites": [["Ba", "2c", 0.25, 0.25, 0.3114], ["Cr", "2c", 0.25, 0.25, 0.9158], ["S", "2a", 0.75, 0.25, 0], ["S", "2c", 0.25, 0.25, 0.6512]], "relaxed_in": "r²SCAN", "starting_structure": "a measured one from the Crystallography Open Database"}, "values": {"has_imaginary_modes": false, "highest_frequency_cm-1": 336, "optical_frequencies_at_gamma_cm-1": [53, 53, 65, 65, 96, 104, 121, 136, 136, 140, 140, 162, 162, 175, 250, 288, 295, 295, 307, 336, 336], "frequencies_at_zone_boundary_cm-1": {"Z": [33, 33, 36, 36, 68, 68, 72, 86, 107, 122, 134, 134, 144, 144, 161, 161, 173, 248, 277, 295, 295, 316, 336, 336], "M": [58, 58, 66, 66, 84, 84, 102, 102, 145, 145, 153, 153, 161, 161, 235, 235, 238, 238, 240, 240, 282, 282, 331, 331], "R": [63, 63, 70, 70, 86, 86, 110, 110, 130, 130, 153, 153, 177, 177, 189, 189, 233, 233, 284, 284, 303, 303, 313, 313], "X": [63, 63, 66, 66, 93, 93, 103, 103, 130, 130, 153, 153, 167, 167, 201, 201, 232, 232, 279, 279, 305, 305, 313, 313], "A": [72, 72, 78, 78, 78, 78, 104, 104, 139, 139, 144, 144, 166, 166, 235, 235, 238, 238, 240, 240, 285, 285, 329, 329]}, "dispersion_cm-1": {"(ζ, 0, 0)": {"ζ = 0": [0, 0, 0, 53, 53, 65, 65, 96, 104, 121, 137, 137, 140, 140, 162, 162, 175, 250, 288, 295, 295, 307, 336, 336], "ζ = 1/8*": [16, 28, 34, 55, 63, 71, 72, 95, 103, 133, 138, 141, 146, 146, 161, 171, 174, 248, 287, 295, 296, 306, 332, 334], "ζ = 1/4*": [34, 48, 60, 63, 79, 82, 90, 93, 103, 142, 143, 156, 159, 159, 169, 176, 191, 243, 284, 292, 300, 305, 322, 328], "ζ = 3/8*": [51, 59, 63, 75, 88, 91, 95, 105, 113, 140, 149, 157, 163, 168, 190, 203, 204, 241, 280, 286, 305, 305, 310, 321], "ζ = 1/2": [63, 63, 66, 66, 93, 93, 103, 103, 130, 130, 153, 153, 167, 167, 201, 201, 232, 232, 279, 279, 305, 305, 313, 313]}, "(ζ, ζ, 0)": {"ζ = 0": [0, 0, 0, 53, 53, 65, 65, 96, 104, 121, 137, 137, 140, 140, 162, 162, 175, 250, 288, 295, 295, 307, 336, 336], "ζ = 1/8": [22, 25, 55, 60, 66, 76, 90, 99, 104, 130, 144, 145, 148, 160, 169, 171, 174, 244, 285, 296, 302, 306, 324, 331], "ζ = 1/4*": [34, 43, 72, 77, 78, 82, 88, 95, 145, 146, 153, 154, 162, 177, 181, 183, 194, 238, 283, 283, 293, 299, 318, 333], "ζ = 3/8*": [54, 56, 70, 74, 83, 85, 95, 96, 143, 147, 154, 162, 164, 168, 212, 217, 218, 237, 265, 265, 282, 286, 328, 331], "ζ = 1/2": [58, 58, 66, 66, 84, 84, 102, 102, 145, 145, 153, 153, 161, 161, 235, 235, 238, 238, 240, 240, 282, 282, 331, 331]}, "(0, 0, ζ)": {"ζ = 0": [0, 0, 0, 53, 53, 65, 65, 96, 104, 121, 137, 137, 140, 140, 162, 162, 175, 250, 288, 295, 295, 307, 336, 336], "ζ = 1/8*": [9, 9, 22, 51, 51, 66, 66, 97, 104, 121, 136, 136, 141, 141, 162, 162, 175, 250, 286, 295, 295, 309, 336, 336], "ζ = 1/4*": [18, 18, 43, 47, 47, 67, 67, 96, 105, 121, 135, 135, 142, 142, 161, 161, 174, 249, 282, 295, 295, 313, 336, 336], "ζ = 3/8*": [26, 26, 42, 42, 62, 67, 67, 91, 106, 122, 134, 134, 143, 143, 161, 161, 173, 248, 278, 295, 295, 315, 336, 336], "ζ = 1/2": [33, 33, 36, 36, 68, 68, 72, 86, 107, 122, 134, 134, 144, 144, 161, 161, 173, 248, 277, 295, 295, 316, 336, 336]}}, "density_of_states": {"bin_width_cm-1": 20, "percent_of_modes": [0, 1, 5, 12, 13, 3, 3, 13, 11, 4, 3, 4, 2, 3, 10, 5, 6]}, "mean_frequency_cm-1": 172, "mean_frequency_by_element_cm-1": {"Ba": 77, "Cr": 192, "S": 209}, "debye_temperature_of_the_mean_frequency_K": 329, "widest_gap_cm-1": 0, "zero_point_energy_meV_per_atom": 31.9, "vibrational_free_energy_meV_per_atom": {"50 K": 31, "100 K": 27, "200 K": 7, "298 K": -24, "600 K": -161, "1000 K": -402}, "vibrational_entropy_J_per_K_mol_atoms": {"50 K": 4.4, "100 K": 12.5, "200 K": 25.6, "298 K": 34.5, "600 K": 51.3, "1000 K": 63.9}, "isochoric_heat_capacity_J_per_K_mol_atoms": {"50 K": 7.9, "100 K": 15.5, "200 K": 21.5, "298 K": 23.3, "600 K": 24.5, "1000 K": 24.8}, "isochoric_specific_heat_at_298_K_J_per_g_K": 0.367, "mean_on_site_force_constant_N_per_m": {"Ba": 53, "Cr": 131, "S": 95}, "rms_displacement_along_one_axis_at_298_K_Å": null, "rms_displacement_along_one_axis_at_0_K_Å": null, "rms_displacement_by_axis_at_298_K_Å": null}, "ground_state": {"method": "r²SCAN", "program": "dft", "energy_above_hull_meV_per_atom": 14, "magnetic_order": "antiferromagnetic", "kind_of_order_is_decided_in_this_method": false}, "notes_on_the_results": {"notes": ["No mode is imaginary at the wavevectors that were calculated. Between them the interpolation dips to 10i cm⁻¹ in a few modes, which is probably its own error. Calculated directly at q = (1/8, 1/8, 0), where it gave 10i, the lowest mode is 22 cm⁻¹.", "The zone's boundary is listed only where a wave doubles the cell. The softest mode there has 84% of its kinetic energy on Ba and 15% on S, and moves the atoms mostly perpendicular to c. Ba moves furthest.", "The spectrum has no gap wider than 6 cm⁻¹.", "The displacements are unsettled and may be far off, and the sums at 50 to 200 K are less sure than the rest, since they rest on the longest waves, which the interpolation makes too soft.", "It's calculated as a metal, without LO–TO splitting, so if the real crystal has a gap, the top of each band of modes may be too low.", "The forces are those of its calculated antiferromagnetic order at 0 K.", "The dispersion's lines are in the reciprocal axes of the conventional cell, and run from Γ up to the wave that doubles the primitive cell. A point with * is interpolated, which is least sure for the lowest branches, and can make a real mode imaginary. On a superlattice under 10 Å across, a low mode with * can be off by half or more, as one was in our test of HfVGe. Here the interpolation may well make the lowest modes too soft.", "The remaining notes are on the crystal's structure and ground state.", "The crystal's relaxation began in space group Pmmn with 8 atoms in the primitive cell, and ended within 0.03 Å of the higher symmetry of space group P4/nmm.", "The magnetic order is undecided, since the lowest states are too close to rank with confidence.", "The Cr ions lie on a symmetry axis and, by a rough count from the net moment, may have their d level partly filled, and no run started from a Jahn–Teller distortion that alternates from ion to ion. So r²SCAN could have missed a gap that needs such a distortion, or an order of the orbitals or charges.", "The ground state's bands, in r²SCAN, touch or overlap only slightly, and that functional can close a real gap."]}, "run_times": {"this_property": ["r²SCAN single point, 25 runs (spin-polarised): from 19 s (16 atoms, 256 k-points) to 2.8 min (32 atoms, 128 k-points) on 16 vCPUs (AMD EPYC), summing to 40 min.", "r²SCAN single point, 4 runs (128 atoms, 32 k-points, spin-polarised): 5.2 to 6.9 min each on 32 vCPUs, summing to 23 min.", "phonopy, phonon spectrum and thermal properties from given force constants (8 atoms): 1 s on 4 vCPUs (Intel Xeon).", "phonopy, phonon density of states from given force constants (8 atoms): 1 s on 4 vCPUs (Intel Xeon).", "phonopy, phonon dispersion from given force constants (8 atoms): 1 s on 4 vCPUs (Intel Xeon).", "Together these used 23 vCPU-hours."]}}